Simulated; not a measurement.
{"formula": "CH6LiN5O5", "space_group": "P2_1/c", "property": "refractive index and optical absorption", "method": {"name": "r²SCAN+rVV10 by independent particles, moved to HSE06's gap, without excitons, local fields, phonons or spin–orbit coupling", "program": "dft", "known_error": "In our tests on three crystals of molecules or rare-gas atoms the refractive index was 6 to 9% too high, partly because their relaxed cells are denser than the measured ones."}, "notes": ["Local fields, which are strong in a molecule or a molecular ion, would lower the index most along its bonds, and can halve the birefringence, though they hardly changed a carbonate's.", "The onsets rest on HSE06's gap, which is too narrow in such crystals, and leave out excitons, which lower a real edge and so take back much of that error, or reverse it. In our two tests, that gap lay 0.3 and 0.4 eV above the measured edge of absorption.", "Coordinates of k are in the reciprocal axes of the conventional cell.", "The remaining notes are on the crystal's structure and ground state.", "In a crystal of molecules, the gap in r²SCAN+rVV10 was typically 35 to 45% narrower than by G₀W₀ in our tests."], "structure": {"cell": {"a": 7.544, "b": 12.799, "c": 7.144, "beta": 99.14}, "sites": [["Li", "4e", 0.0166, 0.0904, 0.2389], ["C", "4e", 0.4212, 0.1055, 0.3308], ["O", "4e", 0.0779, 0.6318, 0.0349], ["O", "4e", 0.0928, 0.6615, 0.4847], ["O", "4e", 0.0896, 0.0509, 0.7939], ["O", "4e", 0.2431, 0.2404, 0.3887], ["O", "4e", 0.4733, 0.7463, 0.9904], ["N", "4e", 0.2858, 0.0489, 0.2427], ["N", "4e", 0.3652, 0.5359, 0.6879], ["N", "4e", 0.3962, 0.2048, 0.4157], ["N", "4e", 0.4207, 0.5604, 0.1656], ["N", "4e", 0.4592, 0.0289, 0.7578], ["H", "4e", 0.0185, 0.6017, 0.9139], ["H", "4e", 0.0421, 0.0989, 0.8822], ["H", "4e", 0.0933, 0.738, 0.5042], ["H", "4e", 0.2019, 0.605, 0.0599], ["H", "4e", 0.2092, 0.6342, 0.5456], ["H", "4e", 0.2185, 0.0635, 0.8066]], "relaxed_in": "r²SCAN+rVV10", "starting_structure": "a measured one from the Crystallography Open Database"}, "values": {"refractive_index_at_long_wavelengths": 1.63, "electronic_permittivity": 2.65, "refractive_index_at_589_nm": 1.66, "refractive_index_at_589_nm_by_polarisation": {"at 11° from c": 1.5, "along b": 1.69, "at 20° from a": 1.77}, "birefringence_at_long_wavelengths": 0.259, "birefringence_at_589_nm": 0.277, "abbe_number": 29, "onset_of_direct_absorption_at_1_per_μm_eV": 4.74, "onset_above_band_gap_eV": 0.03, "onset_of_direct_absorption_at_10_per_μm_eV": 4.74, "direct_absorption_at_589_nm_per_μm": 0, "efficiency_of_an_ideal_solar_cell_0.5_μm_thick_by_direct_absorption_percent": 0.0}, "ground_state": {"method": "r²SCAN+rVV10", "program": "dft", "energy_above_hull_meV_per_atom": 331, "magnetic_order": "none"}, "notes_on_the_results": {"notes": ["Every transition is moved up by 1.15 eV, which makes the least direct gap 4.74 eV, as in HSE06. The band gap in HSE06 is 4.71 eV, and without phonons nothing is absorbed between the two.", "The transition across r²SCAN+rVV10's least direct gap, at the zone-boundary point k = (0.5, 0, 0), is weak: its Kane energy 2|p|²/m is 0.05 eV, as a mean over polarisations. Several states lie at each end, and the Kane energy is summed over those at one end. The first transition at that point whose mean Kane energy is 1 eV or more lies 0.48 eV higher. But absorption is strong just above that gap, so the transition across the least direct gap doesn't describe the edge.", "The polarisations' onsets lie close together: their spread, from where one reaches 1 per μm to where all do, is 0.02 eV.", "Up to 12 eV, the mean ε₂, smoothed by 0.1 eV, has 5 peaks, of which the lowest in energy and the most prominent are 2.4 at 5.2 eV, 2.7 at 6.0 eV, 1.8 at 7.5 eV and 2.2 at 9.8 eV.", "The remaining notes are on the crystal's structure and ground state.", "Its volume ends 6% smaller than in the measured structure from which it began. The calculation leaves out thermal and zero-point expansion."]}, "run_times": {"this_property": ["HSE06 single point with band energies (72 atoms, 8 k-points, bands at 5 k-points): 33 s on 32 vCPUs (Intel Xeon).", "r²SCAN+rVV10 single point with independent-particle optics (72 atoms, 36 k-points, 18-point k-mesh for the optics, 305 bands, k·p interpolation between the k-points): 24 s on 16 vCPUs (AMD EPYC).", "r²SCAN+rVV10 single point with independent-particle optics (72 atoms, 36 k-points, 1 k-point for the optics, 107 empty bands): 22 s on 16 vCPUs (AMD EPYC).", "Together these used 30 vCPU-minutes."]}}